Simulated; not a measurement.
{"formula": "AgAuZn5", "space_group": "Imma", "property": "electric field gradients and quadrupole couplings", "method": {"name": "r²SCAN", "program": "dft", "known_error": "These runs use's own PAW data, which differ from the ground state's."}, "notes": ["The gradients are for atoms at rest. Vzz is the tensor's principal value of largest size. A coupling is the size of eQVzz/h, for the isotope's tabulated quadrupole moment Q (Stone, IAEA, INDC(NDS)-0833, 2021). A site's number counts its element's sites in the structure's order.", "Spin–orbit coupling is left out, which can move the gradients at and beside Au. In our tests it moved some heavy elements' by next to nothing, and Bi's in Bi₂Se₃ by over half."], "caution": "Some of these results are doubtful; see the notes after them.", "values": {"sites": {"Ag": {"Vzz_1e21_V_per_m2": -3.84, "asymmetry": 0.46}, "Au": {"Vzz_1e21_V_per_m2": 5.96, "asymmetry": 0.64, "Vzz_axis": "at 87° to its shortest bond (to Zn)", "isotope": "197Au", "quadrupole_coupling_size_MHz": 78.9, "highest_NQR_line_MHz": 42.0}, "Zn1": {"Vzz_1e21_V_per_m2": 4.36, "asymmetry": 0.53, "isotope": "67Zn", "quadrupole_coupling_size_MHz": 12.9, "highest_NQR_line_MHz": 3.68}, "Zn2": {"Vzz_1e21_V_per_m2": 7.56, "asymmetry": 0.86, "isotope": "67Zn", "quadrupole_coupling_size_MHz": 22.3, "highest_NQR_line_MHz": 6.04}, "Zn3": {"Vzz_1e21_V_per_m2": 2.39, "asymmetry": 0.72, "isotope": "67Zn", "quadrupole_coupling_size_MHz": 7.06, "highest_NQR_line_MHz": 1.96}}}, "structure": {"cell": {"a": 8.073, "b": 8.215, "c": 6.743}, "sites": [["Ag", "4e", 0, 0.25, 0.3123], ["Au", "4a", 0, 0, 0], ["Zn", "4e", 0, 0.25, 0.7], ["Zn", "8g", 0.25, 0.0073, 0.25], ["Zn", "8i", 0.2183, 0.25, 0.987]], "relaxed_in": "r²SCAN", "starting_structure": "a calculated one from the Alexandria database"}, "ground_state": {"method": "r²SCAN", "program": "dft", "energy_above_hull_meV_per_atom": 37, "magnetic_order": "none"}, "notes_on_the_results": {"notes": ["At Au, a coarser mesh of k-points changes the gradient by 6%.", "By Löwdin's projections in the DFT code, Au's d orbitals hold 9.75 electrons, and dxy + dx²−y² − (dxz + dyz)/2 − dz² is −0.01, with z along the axis of Vzz. These counts move charge from anions to cations, so they compare only between sites with like neighbours, and to about 0.03 electron. A positive imbalance makes Vzz more positive, but uneven p orbitals, which aren't counted, often outweigh it.", "The gradient at Au is less sure than the known error says. Those of linear gold(I) were 11 to 38% too small, and those of square-planar gold(III) up to 1.9 mm/s off, most of all where the measured one is near zero.", "At Ag, Zn1, Zn2 and Zn3, a coarser mesh of k-points may change the gradient by up to a quarter, or by 0.04 × 10²¹ V/m² where it is small.", "Where the asymmetry is near 1, Vzz's sign and axis say little."]}, "run_times": {"this_property": ["r²SCAN single point with electric field gradients (14 atoms, 864 k-points): 69 s on 4 vCPUs (Intel Xeon).", "r²SCAN single point with electric field gradients on a coarser k-mesh as a check (14 atoms, 360 k-points): 20 s on 4 vCPUs (Intel Xeon).", "r²SCAN single point (14 atoms, 360 k-points): 24 s on 16 vCPUs (Intel Xeon).", "Together these used 12 vCPU-minutes."]}}